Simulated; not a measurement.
{"property": "hyperfine couplings of a paramagnetic defect, as ESR and ENDOR would see them", "host": "zinc-blende GaAs", "formula": "GaAs", "defect": "Mn on a site of Ga", "symbol": "Mn_Ga", "charge": 0, "spin_S": "2", "method": "Every coupling is calculated by DFT, and not measured, in the plane-wave PAW program VASP 6.6.1 (a patched build), with the tensors as in Szász, Hornos, Marsman and Gali (Phys. Rev. B 88, 075202). Each is under its method's name: the screened hybrid HSE06; DD-PBE0, an unscreened hybrid with a share of 1/ε∞ = 0.086 of exact exchange (with ε∞ from r²SCAN in our DFT code); the meta-GGA r²SCAN; or the GGA PBEsol. With less exact exchange a trapped carrier tends to spread further. The cell has 216 sites, on r²SCAN's lattice from our DFT code, with one mean-value k-point, a cutoff of 400 eV and the PAW files As_GW, Ga_GW and Mn_pv. The starting structure and the spin came from an earlier search over sites, shapes and spins, in r²SCAN and HSE06 in our DFT code. HSE06 relaxed it at that spin, aiming at forces under 0.05 eV/Å. Each method was then made self-consistent at that one structure and spin, from HSE06's orbitals. To show the one k-point's error, which is probably smaller in the hybrids, PBEsol was also run on a 2×2×2 Monkhorst–Pack mesh. The contact term includes VASP's perturbative term for the core's polarisation at Mn, which VASP finds with a GGA's potential in every method. It leaves out the frozen core's polarisation at As and Ga. No quadrupole coupling is given for Ga, as the field gradient there depends too much on the PAW file or on spin–orbit coupling. No zero-field splitting is given, since this method can't give one for spins on heavier atoms or on separate anions. The calculation is scalar-relativistic, with no spin–orbit coupling, and so has no g shift and no orbital term. It has no vibrations either. Nuclear spins, moments and abundances are from EasySpin's table, after Stone (IAEA INDC(NDS)-0658 and 0650).", "lab_check": "For transition-metal guests' own nuclei, the method missed its check against 28 measured couplings: HSE06's median error in a coupling's size was 39%, with 8 within 30%. DD-PBE0's was 39%, r²SCAN's 51% and PBEsol's 48%. Even the 16 d³ and d⁵ ions of V to Fe, which have little orbital moment, were all too small in size in HSE06, by 30 to 57%. The 5 d⁷ and d⁸ ions of Co, Ni and Cu, whose orbital term is left out, were all too large, by 15 to 216%. For nuclei other than transition-metal guests' own, the method passed its check against 73 measured couplings of 45 centres: HSE06's median error in a coupling's size was 7%, with 65 within 30%. DD-PBE0's was 7%, r²SCAN's 10% and PBEsol's 19%. HSE06's median error in 16 measured quadrupole couplings' sizes was 8%, and 58 of 71 centres had the point group of their source's model. Signs weren't checked, and many of the measured values were read from abstracts or from others' tables. Another 8 measured centres have no finished calculation.", "known_error": "In tests in HSE06 on a few centres, the largest coupling of the atom with the most spin changed by up to 7% in a cell twice as large (5 centres, in SiC, AlN, Si₃N₄ and HfO₂), by up to 3% with a higher cutoff and finer grids (9 centres), and by under 1% when relaxed further (10). In the first two of those tests, weaker couplings changed by up to 11% and 6%. All of those were at the Γ point. For five more centres in smaller cells of InGaZnO₄, In₂O₃ and ZnO, three of them at a mean-value point, the higher cutoff and finer grids changed none by over 4%. In narrower gaps the spin reaches further, and the errors are larger: for Se⁺ in Si, in PBEsol, 512 sites on a mesh changed the nearest Si's coupling by about 20%, and a weaker one by over a factor of two. Each PAW file was tested on a few small radicals or free ions, against all-electron X2C in PySCF in the same functional, with the coupling's operator by our own code. Each isotope below has VASP's error in a for the worst test with s-like spin, and for the worst with pure p or d spin, whose a comes from polarisation alone, where there was such a test. Those errors are percentages of the all-electron HSE06 value, and a positive one lies on the side away from zero. With p or d spin, much of r²SCAN's and PBEsol's difference from HSE06 in a is this error in the core's treatment, so b and the atoms' spins compare the functionals more fairly. The field gradients weren't tested in that way. Quadrupole couplings of B, Zn, Ga, Ge and In may be somewhat off. Searching 47 defects again, with three times the random moves, found a state that was over 0.1 eV lower at 5 of their 154 stable charges (3%), all in oxides.", "definitions": "Couplings are for H = S·A·I, with the state's whole spin S, and include the sign of the isotope's magnetic moment. The isotropic part a is the contact term. The axial part b is half of the dipolar principal value of largest size, so an axial tensor has a + 2b along its axis and a − b across it. At g = 2, 28.0 MHz splits a line by 1 mT. Vzz is the electric field gradient's principal value of largest size, and η is |Vxx − Vyy|/|Vzz|. In the methods other than HSE06, b and Vzz are from the principal values whose axes lie nearest to HSE06's. An atom's spin is the net spin, in electrons, of all the space that is nearer to it than to any other atom, so a vacancy's is shared among its neighbours. The parts by angular momentum are those within its PAW sphere, which misses much of a diffuse orbital and can take in some of a neighbour's. Places are in Å from the defect's middle. They and the axes are in the Cartesian frame of the primitive cell below. A small v is a vacancy.", "notes": ["In PBEsol on the mesh a level is partly filled, or a filled one lies above an empty one, so there the state isn't a gapped ground state at this spin.", "Spin lies in the d shell of Mn. Except in high-spin d⁵ and octahedral d³, the missing orbital term can change its couplings by up to a factor of three, or even their sign."], "structure_in_HSE06": {"in_words": "One Mn lies on a 4-fold site of Ga, with 4 As at 2.50 to 2.52 Å.", "atoms_as_element_x_y_z_spin": ["Mn 0.00 0.00 0.00 4.61", "As -1.43 1.45 -1.44 -0.03", "As -1.44 -1.42 1.47 -0.03", "As 1.47 -1.42 -1.44 -0.03", "As 1.46 1.45 1.45 -0.12"]}, "spin_on_all_atoms_by_element": {"HSE06": {"As": -0.68, "Ga": 0.07, "Mn": 4.61}, "DD-PBE0": {"As": -0.49, "Ga": 0.1, "Mn": 4.39}, "r²SCAN": {"As": -0.54, "Ga": 0.11, "Mn": 4.43}, "PBEsol": {"As": -0.32, "Ga": 0.14, "Mn": 4.18}, "PBEsol on the mesh": {"As": -0.31, "Ga": 0.13, "Mn": 4.18}}, "isotopes": {"⁵⁵Mn": {"I": "5/2", "γ/2π_MHz/T": 10.529, "Q_barn": 0.33, "natural_abundance_percent": 100.0, "tests_on_radicals": {"with pure d spin": {"all_electron_a_in_HSE06_MHz": -291, "VASP's_error_percent": {"HSE06": -9, "r²SCAN": 13, "PBEsol": 0}}}}, "⁷⁵As": {"I": "3/2", "γ/2π_MHz/T": 7.315, "Q_barn": 0.314, "natural_abundance_percent": 100.0, "tests_on_radicals": {"with s-like spin": {"all_electron_a_in_HSE06_MHz": 1127, "VASP's_error_percent": {"HSE06": 2, "r²SCAN": -3, "PBEsol": 3}}, "with pure p spin": {"all_electron_a_in_HSE06_MHz": -25.0, "VASP's_error_percent": {"HSE06": 43, "r²SCAN": 218, "PBEsol": -30}}, "VASP's_error_in_b_in_HSE06_percent": 1}}, "⁶⁹Ga": {"I": "3/2", "γ/2π_MHz/T": 10.248, "Q_barn": 0.171, "natural_abundance_percent": 60.108, "tests_on_radicals": {"with s-like spin": {"all_electron_a_in_HSE06_MHz": 1783, "VASP's_error_percent": {"HSE06": 1, "r²SCAN": -4, "PBEsol": 1}}, "with pure p spin": {"all_electron_a_in_HSE06_MHz": -310, "VASP's_error_percent": {"HSE06": 6, "r²SCAN": 39, "PBEsol": 2}}, "VASP's_error_in_b_in_HSE06_percent": 3}}}, "about_the_shells": "No symmetry was imposed on the runs. The approximate point group has those of the crystal's operations that keep the nearby atoms within 0.07 Å (0.2 Å in a flexible network, if its bonds match), and the main spins and their couplings within 15%, in HSE06 or on a mesh if one was run. Spins and tensors are averaged over it, since the supercell and its k-point often have less symmetry than the defect. Where they split like nuclei by more than that, the group found is too low. A shell is the nuclei of one element that lie about as far from the defect's middle and whose principal values match within about 5% of the largest, by symmetry or by chance. Its values are their mean, and its place, neighbours and axis are those of one of them. Only the defect's own atoms, those with the most spin and the most strongly coupled are given, and none that lies nearly as close to the defect's image in the next cell. The values are for one frozen structure, whose spin can be gathered on fewer atoms than ESR finds. A real centre that hops or tunnels between like distortions shows their average, and one on another of the host's sites may differ.", "approximate_point_group": "C3v", "shells": [{"nucleus": "⁵⁵Mn", "count": 1, "role": "the defect's own and the one with the most spin in HSE06", "place_Å": "0.00 0.00 0.00", "neighbours": "4 As at 2.50 to 2.52 Å", "spin_on_each_atom": {"HSE06": 4.612, "DD-PBE0": 4.388, "r²SCAN": 4.435, "PBEsol": 4.182, "PBEsol on the mesh": 4.178}, "spin_in_its_sphere_in_HSE06": {"s": 0.04, "p": 0.055, "d": 4.222}, "isotropic_a_MHz": {"HSE06": -75.8, "DD-PBE0": -60.9, "r²SCAN": -18.3, "PBEsol": -52.2, "PBEsol on the mesh": -52.2}, "core's_part_of_a_in_HSE06_MHz": -276, "axial_b_MHz": {"HSE06": -4.28, "DD-PBE0": -5.2, "r²SCAN": -5.21, "PBEsol": -5.92, "PBEsol on the mesh": -3.44}, "principal_values_in_HSE06_MHz": [-84.4, -71.5, -71.5], "axis_of_b_in_HSE06": "0.58 0.58 0.58", "quadrupole_coupling_eQVzz/h_MHz": {"HSE06": 21.9, "DD-PBE0": 24.0, "r²SCAN": 24.4, "PBEsol": 24.4, "PBEsol on the mesh": 16.4}, "η_in_HSE06": 0.0}, {"nucleus": "⁷⁵As", "count": 1, "caution": "Some of these results are doubtful; see the notes after them.", "place_Å": "1.46 1.45 1.45", "from_the_nearest_atom_with_the_most_spin_Å": 2.52, "neighbours": "3 Ga at 2.43 to 2.44 Å and 1 Mn at 2.52 Å", "spin_on_each_atom": {"HSE06": -0.123, "DD-PBE0": -0.092, "r²SCAN": -0.102, "PBEsol": -0.06, "PBEsol on the mesh": -0.042}, "spin_in_its_sphere_in_HSE06": {"s": -0.002, "p": -0.091, "d": 0.004}, "isotropic_a_MHz": {"HSE06": 0.13, "DD-PBE0": 3.89, "PBEsol": 0.59, "PBEsol on the mesh": 3.52}, "axial_b_MHz": {"HSE06": -13.4, "DD-PBE0": -11.0, "r²SCAN": -11.6, "PBEsol": -8.63, "PBEsol on the mesh": -6.43}, "principal_values_in_HSE06_MHz": [-26.6, 13.5, 13.5], "axis_of_b_in_HSE06": "0.58 0.58 0.58", "quadrupole_coupling_eQVzz/h_MHz": {"HSE06": -28.6, "DD-PBE0": -25.3, "r²SCAN": -28.4, "PBEsol": -25.3, "PBEsol on the mesh": -37.2}, "η_in_HSE06": 0.0, "notes_on_the_results": {"caution": ["Between the one k-point and the mesh, PBEsol differs by over a third in this shell's largest hyperfine coupling, so every method is rough there."]}}, {"nucleus": "⁶⁹Ga", "count": 3, "place_Å": "2.84 2.84 0.00", "from_the_nearest_atom_with_the_most_spin_Å": 4.01, "neighbours": "4 As at 2.44 to 2.46 Å", "spin_on_each_atom": {"HSE06": 0.008, "DD-PBE0": 0.009, "r²SCAN": 0.01, "PBEsol": 0.011, "PBEsol on the mesh": 0.011}, "spin_in_its_sphere_in_HSE06": {"s": 0.005, "p": 0.004, "d": -0.004}, "isotropic_a_MHz": {"HSE06": 21.1, "DD-PBE0": 21.3, "r²SCAN": 21.3, "PBEsol": 21.6, "PBEsol on the mesh": 20.7}, "axial_b_MHz": {"HSE06": 0.62, "DD-PBE0": 0.71, "r²SCAN": 0.78, "PBEsol": 0.77, "PBEsol on the mesh": 0.7}, "principal_values_in_HSE06_MHz": [22.4, 20.6, 20.4], "axis_of_b_in_HSE06": "-0.43 -0.43 0.80"}, {"nucleus": "⁶⁹Ga", "count": 6, "place_Å": "2.85 -0.01 -2.86", "from_the_nearest_atom_with_the_most_spin_Å": 4.04, "neighbours": "4 As at 2.43 to 2.46 Å", "spin_on_each_atom": {"HSE06": 0.011, "DD-PBE0": 0.014, "r²SCAN": 0.014, "PBEsol": 0.016, "PBEsol on the mesh": 0.014}, "spin_in_its_sphere_in_HSE06": {"s": 0.005, "p": 0.005}, "isotropic_a_MHz": {"HSE06": 18.0, "DD-PBE0": 20.5, "r²SCAN": 20.4, "PBEsol": 22.4, "PBEsol on the mesh": 21.5}, "axial_b_MHz": {"HSE06": 0.76, "DD-PBE0": 0.85, "r²SCAN": 0.9, "PBEsol": 0.91, "PBEsol on the mesh": 0.8}, "principal_values_in_HSE06_MHz": [19.5, 17.4, 17.1], "axis_of_b_in_HSE06": "-0.58 -0.49 0.65"}, {"nucleus": "⁶⁹Ga", "count": 3, "place_Å": "-2.83 -2.82 0.02", "from_the_nearest_atom_with_the_most_spin_Å": 4.0, "neighbours": "4 As at 2.45 to 2.46 Å", "spin_on_each_atom": {"HSE06": 0.002, "DD-PBE0": 0.004, "r²SCAN": 0.004, "PBEsol": 0.006, "PBEsol on the mesh": 0.009}, "spin_in_its_sphere_in_HSE06": {"s": 0.004, "p": -0.003, "d": -0.002}, "isotropic_a_MHz": {"HSE06": 17.0, "DD-PBE0": 17.1, "r²SCAN": 16.8, "PBEsol": 16.6, "PBEsol on the mesh": 19.2}, "axial_b_MHz": {"HSE06": -0.29, "DD-PBE0": -0.12, "r²SCAN": -0.11, "PBEsol": 0.09, "PBEsol on the mesh": 0.28}, "principal_values_in_HSE06_MHz": [17.4, 17.2, 16.4], "axis_of_b_in_HSE06": "0.53 0.53 0.66"}, {"nucleus": "⁷⁵As", "count": 3, "place_Å": "-1.43 1.45 -1.44", "from_the_nearest_atom_with_the_most_spin_Å": 2.5, "neighbours": "3 Ga at 2.43 to 2.44 Å and 1 Mn at 2.50 Å", "spin_on_each_atom": {"HSE06": -0.028, "DD-PBE0": -0.007, "r²SCAN": -0.014, "PBEsol": 0.012, "PBEsol on the mesh": 0.005}, "spin_in_its_sphere_in_HSE06": {"p": -0.039, "d": 0.004}, "isotropic_a_MHz": {"HSE06": 5.1, "DD-PBE0": 9.5, "r²SCAN": 9.76, "PBEsol": 7.95, "PBEsol on the mesh": 6.98}, "axial_b_MHz": {"HSE06": -3.51, "DD-PBE0": -2.79, "r²SCAN": -2.89, "PBEsol": -2.27, "PBEsol on the mesh": -1.75}, "principal_values_in_HSE06_MHz": [9.62, 7.6, -1.93], "axis_of_b_in_HSE06": "0.71 -0.03 0.71", "quadrupole_coupling_eQVzz/h_MHz": {"HSE06": -89.8, "DD-PBE0": -80.5, "r²SCAN": -82.8, "PBEsol": -73.4, "PBEsol on the mesh": -68.2}, "η_in_HSE06": 0.19}, {"nucleus": "⁷⁵As", "count": 3, "place_Å": "4.27 1.42 4.27", "from_the_nearest_atom_with_the_most_spin_Å": 6.2, "neighbours": "4 Ga at 2.45 to 2.46 Å", "spin_on_each_atom": {"HSE06": -0.025, "DD-PBE0": -0.019, "r²SCAN": -0.02, "PBEsol": -0.014, "PBEsol on the mesh": -0.01}, "spin_in_its_sphere_in_HSE06": {"p": -0.016}, "isotropic_a_MHz": {"HSE06": 3.21, "DD-PBE0": 4.22, "r²SCAN": 2.89, "PBEsol": 4.54, "PBEsol on the mesh": 5.59}, "axial_b_MHz": {"HSE06": -2.59, "DD-PBE0": -2.05, "r²SCAN": -2.13, "PBEsol": -1.54, "PBEsol on the mesh": -1.01}, "principal_values_in_HSE06_MHz": [5.84, 5.75, -1.98], "axis_of_b_in_HSE06": "0.64 0.44 0.64", "quadrupole_coupling_eQVzz/h_MHz": {"HSE06": 7.62, "DD-PBE0": 6.57, "r²SCAN": 6.15, "PBEsol": 5.64, "PBEsol on the mesh": 4.49}, "η_in_HSE06": 0.1}, {"nucleus": "⁷⁵As", "count": 6, "place_Å": "-4.27 -1.41 4.27", "from_the_nearest_atom_with_the_most_spin_Å": 6.21, "neighbours": "4 Ga at 2.44 to 2.45 Å", "spin_on_each_atom": {"HSE06": 0.002, "DD-PBE0": 0.005, "r²SCAN": 0.004, "PBEsol": 0.007, "PBEsol on the mesh": 0.004}, "spin_in_its_sphere_in_HSE06": {"s": 0.001}, "isotropic_a_MHz": {"HSE06": 4.77, "DD-PBE0": 6.14, "r²SCAN": 6.01, "PBEsol": 7.43, "PBEsol on the mesh": 6.56}, "axial_b_MHz": {"HSE06": 0.46, "DD-PBE0": 0.61, "r²SCAN": 0.6, "PBEsol": 0.76, "PBEsol on the mesh": 0.43}, "principal_values_in_HSE06_MHz": [5.68, 4.67, 3.96], "axis_of_b_in_HSE06": "-0.38 -0.38 0.84", "quadrupole_coupling_eQVzz/h_MHz": {"HSE06": -6.66, "DD-PBE0": -5.55, "r²SCAN": -5.85, "PBEsol": -4.57, "PBEsol on the mesh": -3.14}, "η_in_HSE06": 0.23}], "agreement_between_methods": {"about": "Each is against HSE06. The overlap is 1 − Σ|s − s′|/Σ(|s| + |s′|) over all atoms, and is 1 where their spins are the same. The counts and the mean are over the shells above that have a principal value of 5 MHz or more in HSE06, and the mean is of the changes' sizes, in the principal value whose axis lies nearest to that of HSE06's largest.", "DD-PBE0": {"overlap_of_the_atoms'_spins": 0.96, "shells_with_the_same_sign_of_a": "8 of 8", "same_strongest_shell": true, "mean_change_in_the_largest_principal_value_percent": 17}, "r²SCAN": {"overlap_of_the_atoms'_spins": 0.97, "shells_with_the_same_sign_of_a": "8 of 8", "same_strongest_shell": true, "mean_change_in_the_largest_principal_value_percent": 23}, "PBEsol": {"overlap_of_the_atoms'_spins": 0.92, "shells_with_the_same_sign_of_a": "8 of 8", "same_strongest_shell": true, "mean_change_in_the_largest_principal_value_percent": 20}}, "host_crystal": {"space_group": "F-43m", "primitive_cell_Å": ["2.8340 -2.8341 0.0000", "-2.8340 0.0000 -2.8340", "2.8340 2.8341 0.0000"], "supercell_matrix": [[3, 6, 3], [3, 0, 3], [3, 0, -3]], "nearest_image_Å": 17}, "run_times": ["a rough start in PBEsol or PBEsol+U, an HSE06 relaxation, and the couplings in HSE06 and then in the three other methods, and in PBEsol on a mesh, in VASP (216 atoms): 22,060 s on 32 vCPUs (AMD EPYC)."]}